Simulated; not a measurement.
{"formula": "K3AuSn4", "space_group": "Pmmn", "property": "elastic stiffness", "method": {"name": "r²SCAN, from the stresses under strains of about 1% with the atoms relaxed, at 0 K", "program": "dft", "known_error": "In our tests of r²SCAN on semiconductors and insulators without moments, the bulk modulus was typically 6% from the measured one (167 crystals), and the shear modulus 4%, mostly too high (57)."}, "notes": ["The constants are the independent ones, in Voigt's notation, with x along a and y in the plane of a and b.", "The first three moduli are a polycrystal's, as Hill's means of Reuss's and Voigt's bounds, and they give the sound speeds and the Debye temperature. The hydrostatic bulk modulus is a single crystal's, in the limit of zero pressure. The minimum conductivity is Cahill's estimate of what vibrations alone would carry in the same solid fully disordered, at high temperature, and isn't the crystal's.", "An elastically stable crystal can still have unstable vibrations.", "The values leave out spin–orbit coupling.", "The remaining notes are on the crystal's structure and ground state.", "In an intermetallic compound, boride, carbide or silicide of a transition metal, the gap in r²SCAN can be too wide as well as too narrow."], "caution": "Some of these results are doubtful; see the notes after them.", "values": {"bulk_modulus_GPa": 17.1, "shear_modulus_GPa": 8.4, "young_modulus_GPa": 21.6, "poisson_ratio": 0.29, "elastically_stable": true, "elastic_constants_GPa": {"C11": 24.7, "C12": 10.4, "C13": 6.9, "C22": 22.1, "C23": 8.5, "C33": 68.2, "C44": 6.4, "C55": 4.7, "C66": 7.6}, "density_g_per_cm3": 4.51, "hydrostatic_bulk_modulus_GPa": 15.7, "bulk_modulus_bounds_GPa": [15.7, 18.5], "shear_modulus_bounds_GPa": [7.0, 9.7], "universal_anisotropy_index": 2.1, "bulk_over_shear_modulus": 2.04, "young_moduli_along_x_y_z_GPa": [19.7, 17.2, 64.5], "linear_compressibilities_along_x_y_z_per_TPa": [25.5, 30.0, 8.34], "longitudinal_sound_speed_km_per_s": 2.5, "transverse_sound_speed_km_per_s": 1.36, "mean_sound_speed_km_per_s": 1.52, "debye_temperature_K": 137, "minimum_lattice_thermal_conductivity_W_per_m_K": 0.27}, "structure": {"origin_choice": 2, "cell": {"a": 6.995, "b": 12.625, "c": 6.582}, "sites": [["K", "2a", 0.25, 0.25, 0.0616], ["K", "4e", 0.25, 0.005, 0.6698], ["Au", "2b", 0.25, 0.75, 0.8142], ["Sn", "4e", 0.25, 0.6268, 0.1665], ["Sn", "4f", 0.5257, 0.25, 0.5391]], "relaxed_in": "r²SCAN", "starting_structure": "a calculated one from the Materials Project"}, "ground_state": {"method": "r²SCAN", "program": "dft", "energy_above_hull_meV_per_atom": 0, "magnetic_order": "none"}, "notes_on_the_results": {"notes": ["The crystal is so anisotropic that its polycrystal's shear modulus, and what follows from that, is only a rough guide."]}, "run_times": {"this_property": ["r²SCAN relaxation in a fixed cell for the elastic constants, 7 runs (16 atoms, 100 k-points): from 28 s (3 steps) to 54 s (5 steps) on 16 vCPUs (AMD EPYC), summing to 5.0 min.", "r²SCAN single point for the elastic constants (16 atoms, 100 k-points): 35 s on 4 vCPUs (AMD EPYC).", "Together these used 83 vCPU-minutes."]}}